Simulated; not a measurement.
{"conductor": "Al3Sc (L12)", "grain_boundary": "asymmetric 52.2° boundary (5 -11 3)/(-5 -9 7) (Σ31)", "series": ["Asymmetric high-angle grain boundaries in Al3Sc (L12)", "The asymmetric 52.2° boundary (5 -11 3)/(-5 -9 7) (Σ31) in cubic conductors"], "method_of_the_energies": "Plane-wave PAW DFT in our DFT code, at 0 K, without vibrations or spin–orbit coupling. The periodic cell has 368 atoms, and two boundaries about 16 Å apart, which an inversion makes alike. r²SCAN relaxed its atoms (to 0.015 eV/Å, on a coarser mesh, and without the program's test for saddles) and its third vector. The energies are single points on a mesh of 10 k-points in the whole zone, in a single layer along the normal, with a Gaussian smearing of 0.15 eV extrapolated to none, and with the search for lower electronic states on. Those in PBEsol and RPBE are on r²SCAN's structures, scaled evenly to each method's own bulk volume. The plane waves fade out smoothly around 450 eV in r²SCAN, 450 eV in PBEsol and 450 eV in RPBE. The boundary's energy is the excess over the perfect crystal, on the same k-points in the plane, so that much of their error cancels.", "method_of_the_resistance": "Landauer transmission at zero bias between two semi-infinite perfect crystals, from plane-wave PAW DFT in our DFT code, in r²SCAN, PBEsol and LAK (the meta-GGA of Lebeda, Aschebrock and Kümmel), all on one structure. The junction's potential comes from a slab of 552 atoms, with about 15 Å or more of each crystal, k-points that span 38 Å or more, a Gaussian smearing of 0.1 eV and no search for lower electronic states. Each crystal's potential comes from a bulk run of its own. The plane waves fade out smoothly around 330 eV in r²SCAN, 300 eV in PBEsol and 570 eV in LAK. The conductance per area, G, is averaged over the electrons' energies at 300 K, with the atoms at rest, and is summed over 32 inequivalent k-points in r²SCAN, on a fixed mesh of 10×6. With G₁ and G₂ the perfect crystals' ballistic conductances, the specific resistance is 1/G − (1/G₁ + 1/G₂)/2, a formula that takes the arriving electrons' directions to be randomised. 1 fΩ m² is 10⁻¹⁵ Ω m². The junction is one boundary of the periodic cell, cut midway to the next on each side, and not relaxed again. The program's second, refined self-consistent run was left out.", "structure_found_by": "Learned potentials only proposed the structures. 4 independent searches, and one more from their best, made 10,303 trials on the learned NEP89 and PET-MAD-XS, many with annealing, that varied the grains' slide and the boundary's number of atoms, and exchanged unlike atoms, at the crystal's own composition. The learned PET-MAD ranked the best, and another learned potential annealed the lowest again. r²SCAN relaxed 21 candidates, and this is the lowest that ended soundly, as the relaxation's mesh ranked them. No larger repeat was tried, and the search kept the boundary to a layer about 10 Å thick.", "tests": "These tests began from our usual meshes, which have a single layer of k-points along the normal. We tested one randomly drawn high-angle boundary in each of nine conductors, in r²SCAN. Grains about 1.7 times as thick changed the energy by at most 3%. Outside MoSi2, they changed the resistance by 4% in Cu and by under 2% in the rest. In six, 18 Å of each crystal in place of 11, and a finer sum over k-points, each changed the resistance by under 1%. MoSi2's changed by 7% with a longer slab and by 2% with a finer sum. Searches twice as long, from other seeds, changed the energy by at most 1.9% for eight boundaries in elemental metals and eight in compounds, but two of their resistances by 5 and 9%. For one boundary each in CoAl, RhAl, IrAl, NiSi and NiSi2, 22 Å of each crystal in place of 15 changed the resistance by at most 0.4%, though a crystal's potential had strayed by up to 0.5 eV. On 15 ordered grain boundaries in 11 conductors, 25 Å of each crystal in the slab changed the resistance by at most 0.5%. As a second code, SIESTA with TBtrans repeated 21 of our smaller general boundaries and faults in PBEsol, on the same structures and by the same formula. Of those, 9 had guests, and all were drawn at random. Our DFT code's whole resistance differed from SIESTA's by a median 0.9%, and by at most 19%.", "lab_check": "We found no usable measurement of the resistance of a boundary or fault in such a compound. On elemental metals' clean boundaries this method missed its lab check, as in earlier studies, since real polycrystals resisted up to several times as much. These energies haven't been compared with measurements.", "geometry": {"chosen": "At random, from the boundaries with unlike planes on the two sides that fit a small periodic cell, are turned by over 15° and lie over 10° from a symmetric one, leaving out those near Σ3 to Σ11. It stands for a general boundary, but isn't a draw from a real film's.", "lower grain": {"plane": "(5 -11 3)", "along_x": "[-1 -1 -2]"}, "upper grain": {"plane": "(-5 -9 7)", "along_x": "[-1 -1 -2]"}, "disorientation_deg": 52.2, "that_smallest_equivalent_rotation's_axis_from_the_boundary's_normal_deg": 90, "sigma": 31, "largest_strain_of_either_grain_in_the_plane_percent": 0.0, "r²SCAN_lattice_constants_A": [4.087, 4.087, 4.087]}, "energy_J_m2": {"r²SCAN": 1.06, "PBEsol": 1.03, "RPBE": 0.88}, "resistance": {"r²SCAN": {"specific_resistance_fOhm_m2": 1.91, "conductance_per_fOhm_m2": 0.2713, "perfect_crystal's_ballistic_conductance_per_fOhm_m2": {"lower grain": 0.569, "upper grain": 0.555}, "percent_of_channels_reflected": {"lower grain": 52.3, "upper grain": 51.1}, "percent_that_must_reflect_for_want_of_a_channel_at_the_same_wavevector_of_this_cell": {"lower grain": 6.0, "upper grain": 3.0}, "change_in_the_resistance_on_every_other_k_point_percent": -0.7}, "PBEsol": {"specific_resistance_fOhm_m2": 1.88, "conductance_per_fOhm_m2": 0.2733, "perfect_crystal's_ballistic_conductance_per_fOhm_m2": {"lower grain": 0.571, "upper grain": 0.556}, "percent_of_channels_reflected": {"lower grain": 52.1, "upper grain": 50.8}, "percent_that_must_reflect_for_want_of_a_channel_at_the_same_wavevector_of_this_cell": {"lower grain": 6.0, "upper grain": 4.0}, "change_in_the_resistance_on_every_other_k_point_percent": -0.8}, "LAK": {"specific_resistance_fOhm_m2": 1.92, "conductance_per_fOhm_m2": 0.2701, "perfect_crystal's_ballistic_conductance_per_fOhm_m2": {"lower grain": 0.567, "upper grain": 0.554}, "percent_of_channels_reflected": {"lower grain": 52.4, "upper grain": 51.2}, "percent_that_must_reflect_for_want_of_a_channel_at_the_same_wavevector_of_this_cell": {"lower grain": 6.0, "upper grain": 4.0}, "change_in_the_resistance_on_every_other_k_point_percent": -1.1}}, "its_range_across_methods_as_percent_of_their_mean": 1.8, "resistivity_that_one_such_boundary_across_a_line_every_10_nm_would_add_uOhm_cm": {"r²SCAN": 19.1, "PBEsol": 18.8, "LAK": 19.2}, "resistance_over_that_of_a_wall_that_scatters_every_electron_at_random": {"r²SCAN": 1.1, "PBEsol": 1.1, "LAK": 1.1}, "copper_by_the_same_methods": {"of": "the same boundary", "specific_resistance_fOhm_m2": {"r²SCAN": 0.193, "PBEsol": 0.193, "LAK": 0.199}, "this_one's_over_that": {"r²SCAN": 9.9, "PBEsol": 9.7, "LAK": 9.6}}, "another_form_of_this_boundary": {"about": "In r²SCAN, the highest form on which one of the searches ended, as the relaxation's mesh ranked them.", "energy_J_m2": 1.09, "specific_resistance_fOhm_m2": 1.97}, "the_boundary": {"about": "In r²SCAN, against the perfect crystal with as many atoms. An atom is disturbed if its dozen or so nearest neighbours lie, as a root mean square, over 0.29 Å from their places on either side, where one of the wrong element counts as missing.", "repeat's_area_A2": 207.9, "excess_volume_A3_per_A2": 0.4, "disturbed_atoms_per_nm2": 30.3, "thickness_of_their_layer_A": 5.9, "change_in_pairs_within_3.49_A_per_nm2": {"Al–Al": -8.2, "Al–Sc": -8.2, "Sc–Sc": 2.4}, "shortest_distances_A": {"Al–Al": {"here": 2.51, "in_the_bulk": 2.89}, "Al–Sc": {"here": 2.66, "in_the_bulk": 2.89}, "Sc–Sc": {"here": 3.03, "in_the_bulk": 4.09}}, "roomiest_hole's_distance_to_its_atoms_A": {"here": 2.39, "in_the_bulk": 2.04}}, "structure": {"repeat_in_the_plane_A": [[10.0101, 0.0, 0.0], [1.6684, 20.7708, 0.0]], "lower_crystal": {"fills_the_heights_below_A": 0.0, "vectors_A": [[10.0101, 0.0, 0.0], [1.6684, 20.7708, 0.0], [-5.0051, -7.6383, 0.3282]], "atoms_A": [["Sc", 5.005, 4.422, 1.149], ["Al", 2.503, 3.819, -0.164], ["Al", 2.503, 5.025, 2.462], ["Al", 3.337, 6.566, 0.164]]}, "atoms_between_A": [["Al", 9.156, 16.969, 0.125], ["Al", 4.166, 16.96, 0.129], ["Al", 3.359, 6.554, 0.203], ["Sc", 8.356, 6.555, 0.216], ["Sc", 5.011, 19.708, 0.473], ["Al", 9.999, 19.708, 0.482], ["Al", 9.174, 9.312, 0.495], ["Al", 4.178, 9.304, 0.504], ["Al", 5.006, 12.068, 0.781], ["Sc", 10.009, 12.069, 0.79], ["Al", 9.174, 1.666, 0.85], ["Al", 4.182, 1.665, 0.876], ["Al", 10.826, 14.832, 1.087], ["Al", 5.83, 14.817, 1.093], ["Al", 10.031, 4.396, 1.18], ["Sc", 5.015, 4.406, 1.199], ["Sc", 1.654, 17.572, 1.435], ["Al", 6.666, 17.568, 1.438], ["Al", 0.863, 7.166, 1.494], ["Al", 5.851, 7.151, 1.528], ["Al", 1.681, 9.918, 1.804], ["Al", 2.509, 20.31, 1.807], ["Al", 7.499, 20.326, 1.816], ["Sc", 6.662, 9.909, 1.832], ["Al", 7.509, 12.673, 2.12], ["Al", 2.502, 12.677, 2.121], ["Sc", 1.671, 2.262, 2.186], ["Al", 6.655, 2.284, 2.24], ["Sc", 8.318, 15.422, 2.445], ["Al", 3.302, 15.423, 2.446], ["Al", 2.542, 4.995, 2.526], ["Al", 7.506, 4.991, 2.562], ["Al", 4.145, 18.16, 2.776], ["Al", 9.147, 18.168, 2.782], ["Sc", 3.355, 7.76, 2.842], ["Al", 8.351, 7.765, 2.848], ["Al", 9.18, 10.497, 3.095], ["Al", 4.155, 10.521, 3.134], ["Sc", 8.343, 0.149, 3.136], ["Al", 3.325, 0.138, 3.18], ["Al", 10.056, 13.315, 3.347], ["Sc", 4.993, 13.285, 3.364], ["Al", 9.158, 2.869, 3.509], ["Al", 4.178, 2.834, 3.564], ["Al", 5.774, 16.046, 3.691], ["Al", 10.846, 16.035, 3.701], ["Sc", 10.078, 5.624, 3.706], ["Al", 5.017, 5.567, 3.835], ["Sc", 6.643, 18.785, 4.051], ["Al", 1.67, 18.768, 4.051], ["Al", 0.851, 8.368, 4.128], ["Al", 5.864, 8.348, 4.157], ["Sc", 1.657, 11.119, 4.386], ["Al", 6.606, 11.119, 4.42], ["Al", 0.851, 0.752, 4.498], ["Al", 5.821, 0.736, 4.526], ["Al", 7.421, 13.955, 4.801], ["Al", 1.657, 3.434, 4.927], ["Al", 2.544, 13.811, 4.99], ["Sc", 6.624, 3.489, 5.12], ["Al", 7.587, 6.237, 5.148], ["Al", 8.213, 16.666, 5.163], ["Sc", 3.206, 16.632, 5.179], ["Al", 2.499, 6.197, 5.182], ["Al", 9.099, 19.377, 5.437], ["Al", 4.176, 19.305, 5.445], ["Al", 9.137, 11.914, 5.459], ["Sc", 8.341, 8.993, 5.484], ["Al", 3.363, 8.99, 5.535], ["Al", 4.116, 11.69, 5.772], ["Al", 8.363, 1.29, 5.81], ["Sc", 9.95, 14.606, 5.865], ["Al", 5.066, 14.541, 5.888], ["Al", 9.309, 4.16, 5.959], ["Sc", 3.309, 1.199, 5.998], ["Al", 3.922, 4.08, 6.138], ["Al", 10.614, 17.319, 6.241], ["Al", 5.83, 17.144, 6.274], ["Al", 10.103, 6.753, 6.306], ["Sc", 5.068, 6.724, 6.371], ["Sc", 1.668, 19.875, 6.61], ["Al", 6.731, 19.734, 6.762], ["Al", 1.043, 9.292, 6.778], ["Al", 5.692, 9.501, 6.8], ["Sc", 6.673, 12.169, 7.053], ["Al", 0.671, 1.896, 7.239], ["Al", 5.82, 1.659, 7.397], ["Sc", 1.654, 12.106, 7.48], ["Al", 9.004, 10.659, 7.624], ["Al", 1.895, 14.955, 7.873], ["Al", 8.102, 3.006, 7.896], ["Al", 4.198, 13.377, 7.995], ["Al", 5.739, 4.423, 8.026], ["Al", 9.146, 13.386, 8.085], ["Al", 0.791, 4.554, 8.147], ["Sc", 6.75, 14.995, 8.149], ["Al", 3.115, 5.864, 8.263], ["Sc", 8.178, 5.929, 8.281], ["Al", 4.192, 16.373, 8.3], ["Al", 9.268, 16.256, 8.338], ["Al", 4.129, 19.428, 8.421], ["Al", 9.214, 19.282, 8.5], ["Al", 6.658, 17.81, 8.734], ["Al", 0.761, 7.353, 8.781], ["Sc", 1.732, 17.722, 8.808], ["Sc", 3.322, 8.778, 8.831], ["Al", 5.92, 7.561, 8.852], ["Al", 8.278, 8.751, 9.163], ["Al", 11.616, 20.577, 9.377], ["Al", 5.863, 10.289, 9.399], ["Al", 2.447, 1.281, 9.431], ["Sc", 6.618, 20.571, 9.443], ["Al", 0.848, 10.169, 9.497], ["Al", 7.461, 1.121, 9.699], ["Al", 3.307, 11.554, 9.825], ["Al", 4.906, 2.611, 9.947], ["Sc", 8.347, 11.607, 10.034], ["Al", 5.852, 12.991, 10.093], ["Sc", 9.922, 2.598, 10.105], ["Al", 10.871, 12.992, 10.174], ["Al", 2.468, 3.992, 10.266], ["Al", 7.432, 4.012, 10.385], ["Sc", 3.335, 14.431, 10.434], ["Al", 8.325, 14.42, 10.506], ["Sc", 4.962, 5.426, 10.658], ["Al", 9.93, 5.402, 10.679], ["Al", 10.864, 15.814, 10.727], ["Al", 5.838, 15.829, 10.737], ["Al", 2.479, 6.808, 10.955], ["Sc", 8.37, 17.249, 10.963], ["Al", 7.482, 6.796, 11.047], ["Al", 3.364, 17.243, 11.051], ["Al", 4.961, 8.256, 11.321], ["Al", 5.844, 18.637, 11.364], ["Al", 10.866, 18.645, 11.365], ["Sc", 9.993, 8.216, 11.426], ["Sc", 3.356, 20.063, 11.632], ["Al", 8.339, 20.034, 11.692], ["Al", 2.511, 9.606, 11.708], ["Al", 7.476, 9.61, 11.761], ["Al", 4.143, 0.677, 12.012], ["Al", 9.158, 0.659, 12.036], ["Sc", 5.001, 11.062, 12.098], ["Al", 10.044, 11.048, 12.137], ["Al", 1.637, 2.072, 12.332], ["Sc", 6.634, 2.066, 12.367], ["Al", 2.505, 12.461, 12.417], ["Al", 7.488, 12.491, 12.487], ["Al", 4.136, 3.484, 12.651], ["Al", 9.129, 3.478, 12.693], ["Al", 5.003, 13.885, 12.733], ["Sc", 10.012, 13.883, 12.762], ["Sc", 1.628, 4.879, 12.994], ["Al", 6.622, 4.878, 13.004], ["Al", 2.5, 15.3, 13.051], ["Al", 7.508, 15.309, 13.061], ["Al", 4.134, 6.287, 13.308], ["Al", 10.005, 16.703, 13.355], ["Al", 9.14, 6.275, 13.356], ["Sc", 5.003, 16.701, 13.362], ["Al", 2.497, 18.11, 13.673], ["Al", 1.653, 7.683, 13.673], ["Al", 7.503, 18.102, 13.676], ["Sc", 6.638, 7.69, 13.678], ["Sc", 9.997, 19.504, 14.009], ["Al", 4.151, 9.099, 14.01], ["Al", 4.99, 19.508, 14.015], ["Al", 9.154, 9.099, 14.035], ["Al", 0.819, 0.137, 14.336], ["Al", 5.815, 0.119, 14.345], ["Sc", 1.666, 10.507, 14.363], ["Al", 6.646, 10.514, 14.377], ["Sc", 3.314, 1.545, 14.647], ["Al", 8.312, 1.527, 14.688], ["Al", 4.155, 11.94, 14.698], ["Al", 9.171, 11.941, 14.72], ["Al", 0.806, 2.93, 14.994], ["Al", 5.81, 2.93, 15.005], ["Al", 1.66, 13.347, 15.037], ["Sc", 6.656, 13.349, 15.054], ["Al", 3.308, 4.337, 15.317], ["Sc", 8.313, 4.336, 15.323], ["Al", 4.162, 14.762, 15.36], ["Al", 9.164, 14.767, 15.363]], "upper_crystal": {"fills_the_heights_above_A": 15.504, "vectors_A": [[-10.0101, 0.0, 0.0], [-1.6684, -20.7708, 0.0], [1.6683, -8.9783, 0.3282]], "atoms_A": [["Sc", 3.319, 7.169, 15.996], ["Al", 0.816, 5.762, 15.668], ["Al", 0.816, 8.576, 16.324], ["Al", 1.651, 7.705, 13.698]]}}, "run_times": ["r²SCAN relaxation of the bulk, in our DFT code (4 atoms): 6 s on 16 vCPUs (AMD EPYC).", "search for the boundary's low forms, on the learned potentials NEP89, PET-MAD-XS and PET-MAD, 5 runs: 9,175 to 9,237 s each on 32 vCPUs (AMD EPYC).", "anneals by molecular dynamics, and relaxations with a learned potential, and not DFT, 3 runs (368 to 396 atoms): 669 to 934 s each on one shared H100.", "r²SCAN relaxation of a form of the boundary, in our DFT code, 21 runs (360 to 396 atoms): 14 to 28 s each on one H100.", "r²SCAN single points of the grains' perfect crystals, in our DFT code, 2 runs (4 atoms): 11 to 14 s each on one H100.", "r²SCAN single point of the bicrystal, in our DFT code, 2 runs (368 to 380 atoms): 50 to 68 s each on one H100.", "PBEsol relaxation of the bulk, in our DFT code (4 atoms): 6 s on 16 vCPUs (AMD EPYC).", "PBEsol single point of the bicrystal, in our DFT code (368 atoms): 32 s on one H100.", "PBEsol single points of the grains' perfect crystals, in our DFT code (4 atoms): 17 s on one H100.", "RPBE relaxation of the bulk, in our DFT code (4 atoms): 6 s on 16 vCPUs (AMD EPYC).", "RPBE single point of the bicrystal, in our DFT code (368 atoms): 41 s on one H100.", "RPBE single points of the grains' perfect crystals, in our DFT code (4 atoms): 18 s on one H100.", "r²SCAN transmission in our DFT code, 2 runs (552 to 560 atoms): 303 to 490 s each on one H100.", "PBEsol transmission in our DFT code (552 atoms): 297 s on one H100.", "LAK transmission in our DFT code (552 atoms): 1,314 s on one H100."]}